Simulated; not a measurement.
{"formula": "ScAuGe", "space_group": "P6_3mc", "property": "band gap", "method": {"name": "HSE06, without phonons or spin–orbit coupling, but for the values that name the coupling", "program": "dft", "known_error": "In our tests HSE06 closed several narrow gaps, of up to 0.3 eV, and an optical one of 0.75 eV. A zero can also be false where the real crystal has a lower symmetry."}, "structure": {"cell": {"a": 4.324, "c": 6.913}, "sites": [["Sc", "2a", 0, 0, 0], ["Au", "2b", "1/3", "2/3", 0.195], ["Ge", "2b", "1/3", "2/3", 0.7979]], "relaxed_in": "r²SCAN", "starting_structure": "a measured one from the Crystallography Open Database"}, "values": {"band_gap_eV": 0.0, "band_gap_with_spin_orbit_eV": 0.0}, "ground_state": {"method": "r²SCAN", "program": "dft", "energy_above_hull_meV_per_atom": 0, "band_gap_eV": 0.0, "band_gap_with_spin_orbit_eV": 0.0, "magnetic_order": "none"}, "notes_on_the_results": {"notes": ["The valence and conduction bands overlap, by at least 0.40 eV.", "When HSE06 is made self-consistent with spin–orbit coupling, any gap is still under 0.05 eV."]}, "run_times": {"this_property": ["HSE06 single point with band energies (6 atoms, 196 k-points, bands at 3 k-points): 27 s on 16 vCPUs (AMD EPYC).", "HSE06+SOC single point with band energies (6 atoms, 196 k-points, bands at 2 k-points): 2.8 min on 16 vCPUs (AMD EPYC).", "Together these used 52 vCPU-minutes."]}}